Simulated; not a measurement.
{"formula": "CaNiP4O12", "space_group": "C2/c", "property": "band gap and magnetic moments under pressure", "method": {"name": "r²SCAN+U (U = 2.4 eV on Ni), from cells of slightly less and more volume with the shape and atoms relaxed, at 0 K", "program": "dft", "known_error": "In our tests of r²SCAN on nine mostly stiff crystals without moments, the gap's dE/d ln V was on average 1.0 eV from the measured one and its dE/dP 7 meV per GPa, though a soft crystal's error per GPa can be many times that, and those tests say nothing of a magnet's slopes."}, "notes": ["The remaining notes are on the crystal's structure and ground state.", "In our tests on oxides of divalent Mn or Ni, the gap in r²SCAN with a U was mostly too narrow, by up to 1.8 eV.", "r²SCAN+U can choose the wrong magnetic order, or give one to a crystal that really has none."], "caution": "Some of these results are doubtful; see the notes after them.", "structure": {"cell": {"a": 12.15, "b": 8.711, "c": 9.785, "beta": 118.21}, "sites": [["Ca", "4e", 0, 0.5509, 0.25], ["Ni", "4c", 0.25, 0.25, 0], ["P", "8f", 0.0024, 0.2195, 0.4704], ["P", "8f", 0.1919, 0.0017, 0.6975], ["O", "8f", 0.0393, 0.3609, 0.4209], ["O", "8f", 0.0583, 0.2346, 0.9266], ["O", "8f", 0.0863, 0.1188, 0.1789], ["O", "8f", 0.1227, 0.1121, 0.5512], ["O", "8f", 0.2119, 0.4163, 0.8289], ["O", "8f", 0.2356, 0.0849, 0.845]], "relaxed_in": "r²SCAN+U (U = 2.4 eV on Ni)", "starting_structure": "a calculated one from the Materials Project"}, "values": {"gap_slope_with_pressure_meV_per_GPa": null, "gap_slope_with_log_volume_eV": null, "least_direct_gap_slope_with_log_volume_eV": null, "log_moment_slope_with_log_volume": -0.02, "hydrostatic_bulk_modulus_GPa": 53.6}, "ground_state": {"method": "r²SCAN+U", "program": "dft", "energy_above_hull_meV_per_atom": 2, "band_gap_eV": 4.89, "magnetic_order": "antiferromagnetic"}, "notes_on_the_results": {"notes": ["With 2% less and more volume (steps of 0.02 in ln V), and the shape and atoms relaxed, in the same magnetic order, the pressure changes by +1.11 and −1.04 GPa, which is a bulk modulus of 53.6 GPa. Each 1% of volume changes a by 0.37%, b by 0.10% and c by 0.47%, and the angles too.", "The r²SCAN+U gap changes by +25 meV when squeezed and by −38 meV when stretched. Those make no single slope. The squeezed side alone gives a dE/d ln V of −1.25 eV and the stretched side −1.88, and neither counts as a result.", "The least direct gap changes by +25 meV when squeezed and by −36 meV when stretched. Those make no single slope. The squeezed side alone gives a dE/d ln V of −1.24 eV and the stretched side −1.82, and neither counts as a result.", "The integral of the spin density's size, which is 0.11 μB per atom, changes by +0.04% when squeezed and by −0.04% when stretched, so d ln m/d ln V is −0.02."]}, "run_times": {"this_property": ["r²SCAN+U relaxation in a fixed cell, 9 runs (36 atoms, 84 k-points, spin-polarised): from 74 s (2 steps) to 4.3 min (7 steps) on 16 vCPUs (AMD EPYC), summing to 23 min.", "r²SCAN+U single point with band energies, 3 runs (36 atoms, 84 k-points, bands at 81 k-points, spin-polarised): 64 to 75 s each on 16 vCPUs (AMD EPYC), summing to 3.5 min.", "Together these used 7.0 vCPU-hours."]}}